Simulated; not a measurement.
{"formula": "Ta4AlC3", "space_group": "P6_3/mmc", "property": "a calculation that gave no result", "of": "the optical frequencies, with the atoms that move in each", "method": {"name": "lattice dynamics at Γ, starting from the crystal as relaxed in LAK", "program": "VASP 6.6.1", "in_general": "The harmonic frequencies at the zone centre of the primitive cell are calculated in the ground state's own method and magnetic order, for a metal or an insulator. They leave out the longitudinal shift, anharmonicity and the rest of the zone, so they can't show that a crystal is stable. Against 15 or more crystals' measurements, r²SCAN's and HSE06's highest frequency was typically 2 or 3% off, more if soft. Our DFT code gives the force constants, or VASP the forces on displaced atoms, from which our own scripts take them. The scripts impose the crystal's symmetry and the acoustic sum rule, and find the modes.", "caveats": ["Two forms have this group. This is α, of the Ti₄AlN₃ type, and β is calculated apart."]}, "notes": ["Its times may leave out other runs that it had begun."], "structure": {"cell": {"a": 3.141, "c": 24.324}, "sites": [["Ta", "4e", 0, 0, 0.1574], ["Ta", "4f", "1/3", "2/3", 0.0551], ["Al", "2c", "1/3", "2/3", 0.25], ["C", "2a", 0, 0, 0], ["C", "4f", "1/3", "2/3", 0.6076]], "relaxed_in": "LAK", "starting_structure": "a measured one from the Crystallography Open Database"}, "notes_on_the_results": {"notes": ["The electrons did not reach self-consistency in VASP."]}, "run_times": {"this_calculation": ["VASP, LAK forces in one displaced cell for Γ phonons, with its SCF unconverged (16 atoms, 512 k-points): 30 min on 16 vCPUs (AMD EPYC)."]}}